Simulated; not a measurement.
{"formula": "YMnFe", "space_group": "Imma", "property": "orbital make-up of the electronic states", "method": {"name": "r²SCAN, with Löwdin's projections of the states", "program": "our DFT code", "known_error": "In our tests on 61 crystals, our DFT code and VASP agreed within 0.05 eV on a centre and 1 point on a share nine times in ten, but another choice of orbitals often changes a share by 10 to 60% of itself, and typically moves a centre by 0.1 eV, or by 0.3 for an early metal's d and 0.7 for a metal's p."}, "notes": ["Our DFT code projects the states on free atoms' orbitals, made orthogonal by Löwdin's method, and our own script averages over energy, so counts and shares are approximate.", "A shell's centre is the mean energy of the middle 80% of its filled states, over all its element's atoms, and its marks are the means around their 10% and 90% points. Its count includes its share of the bonds, so a formally empty shell has one too.", "Energies are from the Fermi level, and states are counted down to −12 eV, or −17 for Y 4d. A shell may have gaps between its marks, so its centre is a mean and needn't be a level. Weight in a distant band can pull a mark far out, and the centre too.", "Densities of states are of both spins, and are converged to about 5%, except beside narrow peaks and in dips. Those at the Fermi level are averaged over about 0.1 eV, so beside a steep edge they take in its tail.", "The rest of the states lies in shells that aren't named, such as most elements' outer s, or in no orbital, as between the atoms. Most metals' empty p shells aren't projected on, so their neighbours' counts and shares take in part of that weight.", "The d shell of Y is wide enough to take in part of the neighbours' states, so its weight in the filled states and at the Fermi level can be too high.", "The remaining notes are on the crystal's structure and ground state.", "r²SCAN puts the magnetic metals Cr, Fe and Co too low in energy beside many of their compounds, so one that has been made can seem unstable, most of all where that element is among its competing phases.", "r²SCAN can give a metal moments that are too large, or that the real one lacks, and can choose the wrong order.", "r²SCAN's large moments on Mn made several metals' volumes over 5% too large in our tests."], "caution": "The crystal's structure or ground state is in some doubt; see the notes after the results.", "values": {"filled_shells": {"Y 4d": {"electrons_per_atom": 2.4, "centre_eV": -1.7, "lower_mark_eV": -4.0, "upper_mark_eV": -0.2}, "Mn 3d": {"electrons_per_atom": 5.5, "centre_eV": -3.02, "lower_mark_eV": -3.8, "upper_mark_eV": -0.9}, "Fe 3d": {"electrons_per_atom": 6.7, "centre_eV": -2.45, "lower_mark_eV": -3.8, "upper_mark_eV": -0.5}}, "states_at_the_fermi_level_per_eV_per_atom": 1.2, "mean_states_per_eV_per_atom_in_ranges_from_the_fermi_level": {"−1.5 to 0 eV": 1.05, "−0.3 to 0 eV": 1.22, "0 to 0.3 eV": 1.1, "0 to 1.5 eV": 1.02}, "shares_at_the_fermi_level_percent": {"Fe 3d": 30, "Y 4d": 29, "Mn 3d": 19, "the rest": 21}, "states_at_the_fermi_level_per_eV_per_atom_of_its_element": {"Y 4d": 1.05, "Mn 3d": 0.69, "Fe 3d": 1.09}}, "structure": {"cell": {"a": 5.285, "b": 5.389, "c": 7.735}, "sites": [["Y", "4e", 0, 0.25, 0.6225], ["Mn", "4a", 0, 0, 0], ["Fe", "4c", 0.25, 0.25, 0.25]], "relaxed_in": "r²SCAN", "starting_structure": "a calculated one from the Alexandria database"}, "ground_state": {"method": "r²SCAN", "program": "our DFT code", "energy_above_hull_meV_per_atom": 120, "magnetic_order": "antiferromagnetic"}, "notes_on_the_results": {"notes": ["Within 1.5 eV of the Fermi level the density of states, per eV and atom and averaged over about 0.1 eV, is highest (1.60) at −0.55 eV. It stays above half of that from −1.03 to +0.33 eV. Within 1.5 eV of the Fermi level it is lowest (0.63) at −1.15 eV.", "The remaining notes are on the crystal's structure and ground state.", "In its magnetic order, a distortion shifts atoms by up to 0.09 Å, which is averaged out in the structure that is given."]}, "run_times": {"this_property": ["Our DFT code, r²SCAN single point with density of states (12 atoms, 245 k-points, 1,404-point k-mesh for the density of states, spin-polarised): 67 s on 16 vCPUs (Intel Xeon)."]}}